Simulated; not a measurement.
{"formula": "AgZnAl2", "space_group": "P2/m", "property": "Bader charges", "method": {"name": "r²SCAN, with Bader's analysis of the density", "program": "our DFT code", "known_error": "In our tests on over 100 crystals, our DFT code's and VASP's mean charges of an element differed by 0.01 e in the median, and by about 0.3 e at most, in perchlorates, where our DFT code's match a calculation with all the electrons."}, "notes": ["Sites are numbered by element in the order of the structure's list, and are given only where an element's atoms differ by 0.05 e or more.", "A Bader charge is not an oxidation state: in a salt it's usually smaller, and in an alloy it also counts how the atoms share the space.", "Our own script averages the atoms' charges, and gives any maximum of the density on a bond between two like atoms of a non-metal or metalloid to those atoms.", "Electrons between the atoms, as in an electride, count as an atom's unless the density has a maximum there."], "caution": "The crystal's structure or ground state is in some doubt; see the notes after the results.", "structure": {"cell": {"a": 4.659, "b": 2.949, "c": 4.984, "beta": 111.37}, "sites": [["Ag", "1a", 0, 0, 0], ["Zn", "1f", 0, 0.5, 0.5], ["Al", "1e", 0.5, 0.5, 0], ["Al", "1g", 0.5, 0, 0.5]], "relaxed_in": "r²SCAN", "starting_structure": "a calculated one from the Alexandria database"}, "values": {"mean_charges_e": {"Ag": -0.99, "Zn": -0.46, "Al": 0.73}, "charges_of_unlike_sites_e": {"Al1": 0.78, "Al2": 0.68}, "mean_basin_volumes_Å3": {"Ag": 21.0, "Zn": 17.1, "Al": 12.9}}, "ground_state": {"method": "r²SCAN", "program": "our DFT code", "energy_above_hull_meV_per_atom": 44, "magnetic_order": "none"}, "notes_on_the_results": {"notes": ["The remaining notes are on the crystal's structure and ground state.", "Another structure of this formula, one from Alexandria in space group R-3m, lies 14 meV per atom below the crystal."]}, "run_times": {"this_property": ["Our DFT code, r²SCAN single point with Bader charges (4 atoms, 3,168 k-points): 12 s on 16 vCPUs (AMD EPYC)."]}}